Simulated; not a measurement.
{"material": "monolayer MoSi₂N₄ on Al(100)", "family": "contacts to monolayer semiconductors", "design": {"channel": "MoSi2N4", "contact": "Al", "face": "(100)"}, "system": "monolayer MoSi₂N₄ on Al(100)", "channel": "MoSi₂N₄", "contact": "Al", "contact_structure": "fcc", "contact_face": "(100)", "method": "One unstrained sheet on a slab of the contact, relaxed in r²SCAN+rVV10 by our DFT code, with 0.1 eV of Gaussian smearing, from a structure that the learned potential PET-MAD had chosen and relaxed. The free sheet's HSE06 band edges, with spin–orbit shifts from r²SCAN in VASP, are placed by the electrostatic potential at the sheet's innermost atoms. The values are the cells' weighted mean.", "check_against_measurements": {"summary": "Against published spectra of 18 monolayers on clean conductors (such as those of Bruix et al.), hole barriers were 0.20 eV off (root mean square, and 0.64 at worst), and the change from one channel to another 0.13 eV off, while three monolayer transistors' electron barriers (Xing et al. and Liu et al.) were 0.16 to 0.63 eV under the calculated ones. The change from one contact to another is much less sure: in those spectra it was 0.23 eV off, no better than predicting no change (0.20), and in devices, mostly of thicker flakes that were calculated as one sheet, it was 0.34 eV off against 0.42, a gain that rests on one laboratory's series, with only 5 of 14 large calculated changes measured at half their size or more. One more measured contact gave no result, as its relaxation didn't settle. A later comparison, with one spectrum each of MoSSe, WSSe, PtTe₂, phosphorene, arsenene and PbI₂ (such as that of Sakano et al.), was worse: their hole barriers were 0.38 eV off (0.73 for phosphorene), and a change of channel 0.41 eV, against 0.73 for predicting none. Beyond those, only the dichalcogenides of Mo and W, PtSe₂, InSe and GaSe were compared. The other properties, the metallic compounds and most of the other contacts weren't.", "properties": {"electron barrier": {"bar": "missed, with an error of 0.23 eV in a change of contact in spectra, against 0.20 for predicting no change, though it met the bar in devices and, over all the spectra, for a change of channel", "least_change_taken_as_resolved": "0.45 eV"}, "hole barrier": {"bar": "missed, with an error of 0.23 eV in a change of contact in spectra, against 0.20 for predicting no change, though it met the bar in devices and, over all the spectra, for a change of channel", "least_change_taken_as_resolved": "0.45 eV"}}, "failed": {"a barrier's change between two contacts, against spectra": "an error in a change of 0.23 eV, against a bar of 0.40 and 0.20 for predicting no change, though it beat that against devices"}}, "limits": "This is an ideal, clean and static contact to an undoped sheet, unlike a metal that is evaporated straight onto one. The free sheet's edges are moved rigidly, which leaves out the contact's screening of the gap and the mixing of their states. Barriers read from transistors can be far lower. Only pure Fe, Co and Ni have spin, and no charge density wave is looked for, though a contact's free top layer can relax into one. The sheet can shift one thin slab's work function by up to about 0.3 eV.", "definitions": "The electron barrier is the sheet's conduction edge less the Fermi level, and the hole barrier the Fermi level less its valence edge. The spacing is between the two facing planes of atoms. The work of separation parts the two without letting either relax.", "free_sheet": {"structure": "MoSi₂N₄ type (α₁)", "lattice_A": [2.889, 2.889], "ionisation_energy_eV": 5.873, "electron_affinity_eV": 3.496}, "values": {"electron_barrier_eV": 0.684, "hole_barrier_eV": 1.693, "work_function_of_slab_underside_eV": 4.466, "vacuum_level_change_on_adding_sheet_eV": -0.29, "rigid_work_of_separation_J_per_m2": 0.282, "spacing_between_outer_planes_A": 3.633}, "cells": [{"contact_thickness": "5 planes", "contact_strains": [0.0244, 0.0139], "area_A2": 57.84, "weight": 0.5, "values": {"electron_barrier_eV": 0.724, "hole_barrier_eV": 1.653, "work_function_of_slab_underside_eV": 4.496, "vacuum_level_change_on_adding_sheet_eV": -0.28, "rigid_work_of_separation_J_per_m2": 0.279, "spacing_between_outer_planes_A": 3.652}, "largest_force_eV_per_A": 0.012, "structure_from_learned_potential": {"cell_A": [[2.889, 0.0, 0.0], [0.0, 20.018, 0.0], [0.0, 0.0, 32.569]], "symbols": ["Mo", "N", "Si", "N", "N", "Si", "N", "Mo", "N", "Si", "N", "N", "Si", "N", "Mo", "N", "Si", "N", "N", "Si", "N", "Mo", "N", "Si", "N", "N", "Si", "N", "Mo", "N", "Si", "N", "N", "Si", "N", "Mo", "N", "Si", "N", "N", "Si", "N", "Mo", "N", "Si", "N", "N", "Si", "N", "Mo", "N", "Si", "N", "N", "Si", "N", "Al", "Al", "Al", "Al", "Al", "Al", "Al", "Al", "Al", "Al", "Al", "Al", "Al", "Al", "Al", "Al", "Al", "Al", "Al", "Al", "Al", "Al", "Al", "Al", "Al", "Al", "Al", "Al", "Al", "Al", "Al", "Al", "Al", "Al", "Al"], "positions_A": [[2.329, 18.289, 22.066], [2.328, 19.957, 23.328], [2.329, 19.956, 25.063], [3.774, 19.122, 25.567], [2.328, 19.959, 20.806], [2.33, 19.96, 19.076], [3.774, 19.127, 18.575], [3.774, 20.791, 22.068], [3.772, 22.46, 23.33], [3.773, 22.459, 25.064], [5.218, 21.625, 25.569], [3.773, 22.461, 20.808], [3.773, 22.462, 19.078], [5.218, 21.629, 18.577], [2.329, 23.293, 22.069], [2.328, 24.963, 23.329], [2.329, 24.961, 25.064], [3.774, 24.128, 25.569], [2.328, 24.963, 20.807], [2.33, 24.963, 19.078], [3.774, 24.13, 18.579], [3.774, 25.796, 22.068], [3.773, 27.466, 23.326], [3.774, 27.464, 25.061], [5.219, 26.631, 25.567], [3.773, 27.465, 20.804], [3.775, 27.464, 19.075], [5.22, 26.63, 18.573], [2.329, 28.298, 22.064], [2.329, 29.967, 23.322], [2.33, 29.966, 25.057], [3.774, 29.133, 25.563], [2.329, 29.967, 20.797], [2.331, 29.966, 19.067], [3.775, 29.131, 18.566], [3.774, 30.8, 22.061], [3.774, 32.469, 23.322], [3.774, 32.468, 25.056], [5.219, 31.635, 25.562], [3.774, 32.469, 20.798], [3.776, 32.469, 19.07], [5.221, 31.635, 18.561], [2.33, 33.302, 22.062], [2.329, 34.97, 23.323], [2.33, 34.969, 25.058], [3.775, 34.136, 25.563], [2.329, 34.972, 20.8], [2.331, 34.972, 19.071], [3.775, 34.138, 18.567], [3.774, 35.804, 22.064], [3.773, 37.472, 23.326], [3.774, 37.471, 25.06], [5.219, 36.637, 25.565], [3.773, 37.474, 20.803], [3.775, 37.475, 19.073], [5.22, 36.642, 18.569], [-0.006, 17.153, 15.032], [0.022, 14.298, 15.02], [-0.02, 11.443, 15.05], [0.038, 8.589, 15.035], [-0.019, 5.722, 15.025], [0.026, 2.856, 15.024], [0.004, -0.008, 15.02], [1.445, 18.588, 13.024], [1.445, 15.728, 13.024], [1.445, 12.868, 13.024], [1.445, 10.009, 13.024], [1.445, 7.149, 13.024], [1.445, 4.29, 13.024], [1.445, 1.43, 13.024], [0.0, 0.0, 11.017], [0.0, 17.158, 11.017], [0.0, 14.298, 11.017], [0.0, 11.439, 11.017], [0.0, 8.579, 11.017], [0.0, 5.719, 11.017], [0.0, 2.86, 11.017], [1.445, 1.43, 9.005], [1.445, 18.588, 9.005], [1.445, 15.728, 9.005], [1.445, 12.868, 9.005], [1.445, 10.009, 9.005], [1.445, 7.149, 9.005], [1.445, 4.29, 9.005], [0.0, 2.86, 7.0], [0.0, 0.0, 7.0], [0.0, 17.158, 7.0], [0.0, 14.298, 7.0], [0.0, 11.439, 7.0], [0.0, 8.579, 7.0], [0.0, 5.719, 7.0]]}, "structure_after_dft": {"cell_A": [[2.889, 0.0, 0.0], [0.0, 20.018, 0.0], [0.0, 0.0, 32.569]], "symbols": ["Mo", "N", "Si", "N", "N", "Si", "N", "Mo", "N", "Si", "N", "N", "Si", "N", "Mo", "N", "Si", "N", "N", "Si", "N", "Mo", "N", "Si", "N", "N", "Si", "N", "Mo", "N", "Si", "N", "N", "Si", "N", "Mo", "N", "Si", "N", "N", "Si", "N", "Mo", "N", "Si", "N", "N", "Si", "N", "Mo", "N", "Si", "N", "N", "Si", "N", "Al", "Al", "Al", "Al", "Al", "Al", "Al", "Al", "Al", "Al", "Al", "Al", "Al", "Al", "Al", "Al", "Al", "Al", "Al", "Al", "Al", "Al", "Al", "Al", "Al", "Al", "Al", "Al", "Al", "Al", "Al", "Al", "Al", "Al", "Al"], "positions_A": [[2.322, 18.281, 22.084], [2.322, 19.949, 23.329], [2.322, 19.949, 25.064], [3.767, 19.115, 25.56], [2.322, 19.95, 20.84], [2.322, 19.95, 19.105], [3.766, 19.116, 18.612], [3.767, 20.784, 22.085], [3.767, 22.452, 23.329], [3.767, 22.452, 25.064], [5.211, 21.618, 25.56], [3.767, 22.452, 20.84], [3.767, 22.451, 19.105], [5.211, 21.618, 18.612], [2.322, 23.286, 22.084], [2.322, 24.954, 23.328], [2.322, 24.954, 25.063], [3.767, 24.12, 25.56], [2.322, 24.954, 20.839], [2.322, 24.952, 19.104], [3.766, 24.119, 18.612], [3.767, 25.788, 22.083], [3.767, 27.457, 23.327], [3.767, 27.456, 25.062], [5.211, 26.623, 25.558], [3.767, 27.456, 20.837], [3.767, 27.455, 19.103], [5.211, 26.62, 18.61], [2.322, 28.29, 22.082], [2.322, 29.959, 23.326], [2.322, 29.959, 25.061], [3.767, 29.125, 25.557], [2.322, 29.958, 20.836], [2.322, 29.957, 19.102], [3.766, 29.123, 18.608], [3.767, 30.792, 22.081], [3.767, 32.461, 23.326], [3.767, 32.461, 25.061], [5.211, 31.627, 25.557], [3.767, 32.461, 20.835], [3.767, 32.461, 19.101], [5.212, 31.626, 18.607], [2.322, 33.295, 22.081], [2.322, 34.962, 23.327], [2.322, 34.962, 25.062], [3.767, 34.128, 25.558], [2.322, 34.963, 20.836], [2.322, 34.964, 19.102], [3.766, 34.129, 18.608], [3.767, 35.797, 22.082], [3.767, 37.464, 23.328], [3.767, 37.465, 25.063], [5.211, 36.63, 25.559], [3.767, 37.465, 20.838], [3.767, 37.466, 19.104], [5.212, 36.632, 18.61], [-0.01, 17.153, 14.959], [0.013, 14.295, 14.956], [-0.012, 11.439, 14.961], [0.008, 8.583, 14.956], [-0.004, 5.723, 14.957], [-0.002, 2.861, 14.957], [0.007, -0.003, 14.956], [1.445, 18.588, 12.958], [1.445, 15.728, 12.958], [1.445, 12.868, 12.958], [1.445, 10.009, 12.958], [1.445, 7.149, 12.958], [1.445, 4.29, 12.958], [1.445, 1.43, 12.958], [0.0, 0.0, 10.992], [0.0, 17.158, 10.992], [0.0, 14.298, 10.992], [0.0, 11.439, 10.992], [0.0, 8.579, 10.992], [0.0, 5.719, 10.992], [0.0, 2.86, 10.992], [1.445, 1.43, 9.025], [1.445, 18.588, 9.025], [1.445, 15.728, 9.025], [1.445, 12.868, 9.025], [1.445, 10.009, 9.025], [1.445, 7.149, 9.025], [1.445, 4.29, 9.025], [0.0, 2.86, 7.027], [0.0, 0.0, 7.027], [0.0, 17.158, 7.027], [0.0, 14.298, 7.027], [0.0, 11.439, 7.027], [0.0, 8.579, 7.027], [0.0, 5.719, 7.027]]}}, {"contact_thickness": "6 planes", "contact_strains": [0.0244, 0.0139], "area_A2": 57.84, "weight": 0.5, "values": {"electron_barrier_eV": 0.645, "hole_barrier_eV": 1.732, "work_function_of_slab_underside_eV": 4.435, "vacuum_level_change_on_adding_sheet_eV": -0.299, "rigid_work_of_separation_J_per_m2": 0.285, "spacing_between_outer_planes_A": 3.613}, "largest_force_eV_per_A": 0.033, "structure_from_learned_potential": {"cell_A": [[2.889, 0.0, 0.0], [0.0, 20.018, 0.0], [0.0, 0.0, 34.503]], "symbols": ["Mo", "N", "Si", "N", "N", "Si", "N", "Mo", "N", "Si", "N", "N", "Si", "N", "Mo", "N", "Si", "N", "N", "Si", "N", "Mo", "N", "Si", "N", "N", "Si", "N", "Mo", "N", "Si", "N", "N", "Si", "N", "Mo", "N", "Si", "N", "N", "Si", "N", "Mo", "N", "Si", "N", "N", "Si", "N", "Mo", "N", "Si", "N", "N", "Si", "N", "Al", "Al", "Al", "Al", "Al", "Al", "Al", "Al", "Al", "Al", "Al", "Al", "Al", "Al", "Al", "Al", "Al", "Al", "Al", "Al", "Al", "Al", "Al", "Al", "Al", "Al", "Al", "Al", "Al", "Al", "Al", "Al", "Al", "Al", "Al", "Al", "Al", "Al", "Al", "Al", "Al", "Al"], "positions_A": [[2.337, 18.284, 24.0], [2.336, 19.952, 25.262], [2.337, 19.951, 26.997], [3.782, 19.116, 27.501], [2.336, 19.954, 22.74], [2.338, 19.955, 21.01], [3.782, 19.121, 20.51], [3.781, 20.786, 24.003], [3.78, 22.454, 25.264], [3.781, 22.453, 26.998], [5.226, 21.619, 27.503], [3.78, 22.456, 22.742], [3.781, 22.456, 21.013], [5.226, 21.624, 20.512], [2.336, 23.288, 24.004], [2.336, 24.957, 25.264], [2.337, 24.956, 26.998], [3.782, 24.122, 27.503], [2.336, 24.958, 22.742], [2.338, 24.957, 21.013], [3.782, 24.124, 20.514], [3.782, 25.79, 24.003], [3.781, 27.46, 25.26], [3.782, 27.459, 26.995], [5.227, 26.626, 27.501], [3.781, 27.459, 22.738], [3.782, 27.458, 21.01], [5.228, 26.624, 20.508], [2.337, 28.293, 23.999], [2.337, 29.962, 25.256], [2.337, 29.961, 26.991], [3.782, 29.128, 27.497], [2.337, 29.962, 22.732], [2.339, 29.96, 21.001], [3.783, 29.125, 20.5], [3.782, 30.794, 23.995], [3.782, 32.463, 25.255], [3.782, 32.462, 26.99], [5.227, 31.63, 27.495], [3.782, 32.464, 22.732], [3.784, 32.463, 21.004], [5.229, 31.629, 20.495], [2.338, 33.297, 23.995], [2.337, 34.965, 25.257], [2.338, 34.964, 26.992], [3.783, 34.13, 27.496], [2.337, 34.967, 22.734], [2.339, 34.967, 21.005], [3.783, 34.132, 20.501], [3.782, 35.799, 23.997], [3.781, 37.467, 25.259], [3.782, 37.466, 26.994], [5.227, 36.632, 27.498], [3.781, 37.469, 22.737], [3.782, 37.47, 21.008], [5.228, 36.636, 20.503], [-0.007, 17.154, 16.983], [0.022, 14.299, 16.971], [-0.019, 11.445, 17.003], [0.039, 8.592, 16.985], [-0.02, 5.724, 16.977], [0.026, 2.858, 16.974], [0.008, -0.008, 16.972], [1.445, 18.588, 14.981], [1.445, 15.728, 14.981], [1.445, 12.868, 14.981], [1.445, 10.009, 14.981], [1.445, 7.149, 14.981], [1.445, 4.29, 14.981], [1.445, 1.43, 14.981], [0.0, 0.0, 12.996], [0.0, 17.158, 12.996], [0.0, 14.298, 12.996], [0.0, 11.439, 12.996], [0.0, 8.579, 12.996], [0.0, 5.719, 12.996], [0.0, 2.86, 12.996], [1.445, 1.43, 10.99], [1.445, 18.588, 10.99], [1.445, 15.728, 10.99], [1.445, 12.868, 10.99], [1.445, 10.009, 10.99], [1.445, 7.149, 10.99], [1.445, 4.29, 10.99], [0.0, 2.86, 9.002], [0.0, 0.0, 9.002], [0.0, 17.158, 9.002], [0.0, 14.298, 9.002], [0.0, 11.439, 9.002], [0.0, 8.579, 9.002], [0.0, 5.719, 9.002], [1.445, 4.29, 7.0], [1.445, 1.43, 7.0], [1.445, 18.588, 7.0], [1.445, 15.728, 7.0], [1.445, 12.868, 7.0], [1.445, 10.009, 7.0], [1.445, 7.149, 7.0]]}, "structure_after_dft": {"cell_A": [[2.889, 0.0, 0.0], [0.0, 20.018, 0.0], [0.0, 0.0, 34.503]], "symbols": ["Mo", "N", "Si", "N", "N", "Si", "N", "Mo", "N", "Si", "N", "N", "Si", "N", "Mo", "N", "Si", "N", "N", "Si", "N", "Mo", "N", "Si", "N", "N", "Si", "N", "Mo", "N", "Si", "N", "N", "Si", "N", "Mo", "N", "Si", "N", "N", "Si", "N", "Mo", "N", "Si", "N", "N", "Si", "N", "Mo", "N", "Si", "N", "N", "Si", "N", "Al", "Al", "Al", "Al", "Al", "Al", "Al", "Al", "Al", "Al", "Al", "Al", "Al", "Al", "Al", "Al", "Al", "Al", "Al", "Al", "Al", "Al", "Al", "Al", "Al", "Al", "Al", "Al", "Al", "Al", "Al", "Al", "Al", "Al", "Al", "Al", "Al", "Al", "Al", "Al", "Al", "Al"], "positions_A": [[2.329, 18.276, 24.011], [2.329, 19.944, 25.256], [2.329, 19.943, 26.99], [3.773, 19.109, 27.486], [2.33, 19.944, 22.768], [2.33, 19.945, 21.034], [3.775, 19.111, 20.54], [3.774, 20.778, 24.012], [3.774, 22.446, 25.256], [3.774, 22.446, 26.99], [5.218, 21.611, 27.486], [3.774, 22.446, 22.768], [3.775, 22.446, 21.034], [5.219, 21.613, 20.541], [2.329, 23.28, 24.012], [2.329, 24.948, 25.255], [2.329, 24.948, 26.99], [3.774, 24.114, 27.486], [2.33, 24.948, 22.767], [2.33, 24.948, 21.034], [3.775, 24.114, 20.54], [3.774, 25.782, 24.011], [3.774, 27.45, 25.254], [3.774, 27.45, 26.989], [5.218, 26.616, 27.485], [3.774, 27.45, 22.766], [3.775, 27.45, 21.032], [5.22, 26.616, 20.539], [2.329, 28.284, 24.01], [2.329, 29.952, 25.254], [2.329, 29.952, 26.988], [3.774, 29.118, 27.484], [2.33, 29.953, 22.765], [2.33, 29.953, 21.032], [3.775, 29.118, 20.538], [3.774, 30.787, 24.01], [3.774, 32.455, 25.253], [3.774, 32.454, 26.988], [5.218, 31.62, 27.484], [3.774, 32.455, 22.765], [3.775, 32.456, 21.032], [5.22, 31.621, 20.537], [2.33, 33.289, 24.01], [2.329, 34.957, 25.254], [2.329, 34.956, 26.988], [3.774, 34.122, 27.484], [2.33, 34.958, 22.766], [2.33, 34.958, 21.033], [3.775, 34.124, 20.538], [3.774, 35.791, 24.01], [3.774, 37.459, 25.255], [3.774, 37.458, 26.989], [5.218, 36.624, 27.485], [3.774, 37.46, 22.767], [3.775, 37.461, 21.034], [5.22, 36.627, 20.539], [-0.017, 17.152, 16.931], [0.015, 14.295, 16.924], [-0.016, 11.441, 16.928], [0.011, 8.586, 16.926], [-0.004, 5.725, 16.927], [-0.001, 2.862, 16.926], [0.008, -0.004, 16.923], [1.445, 18.588, 14.93], [1.445, 15.728, 14.93], [1.445, 12.868, 14.93], [1.445, 10.009, 14.93], [1.445, 7.149, 14.93], [1.445, 4.29, 14.93], [1.445, 1.43, 14.93], [0.0, 0.0, 12.946], [0.0, 17.158, 12.946], [0.0, 14.298, 12.946], [0.0, 11.439, 12.946], [0.0, 8.579, 12.946], [0.0, 5.719, 12.946], [0.0, 2.86, 12.946], [1.445, 1.43, 10.994], [1.445, 18.588, 10.994], [1.445, 15.728, 10.994], [1.445, 12.868, 10.994], [1.445, 10.009, 10.994], [1.445, 7.149, 10.994], [1.445, 4.29, 10.994], [0.0, 2.86, 9.01], [0.0, 0.0, 9.01], [0.0, 17.158, 9.01], [0.0, 14.298, 9.01], [0.0, 11.439, 9.01], [0.0, 8.579, 9.01], [0.0, 5.719, 9.01], [1.445, 4.29, 7.014], [1.445, 1.43, 7.014], [1.445, 18.588, 7.014], [1.445, 15.728, 7.014], [1.445, 12.868, 7.014], [1.445, 10.009, 7.014], [1.445, 7.149, 7.014]]}}], "run_times": ["starting structure from the learned potential PET-MAD, 2 runs (91 to 98 atoms): 90 to 121 s each on 16 vCPUs (AMD EPYC).", "r²SCAN+rVV10 relaxation in our DFT code (91 atoms): 476 s on 16 vCPUs (AMD EPYC).", "r²SCAN+rVV10 single point in our DFT code, 2 runs (91 to 98 atoms): 78 to 101 s each on 60 vCPUs (AMD EPYC, Intel Xeon).", "r²SCAN+rVV10 single points on the whole and its two parts in our DFT code (91 atoms): 320 s on 16 vCPUs (Intel Xeon).", "r²SCAN+rVV10 relaxation in our DFT code (98 atoms): 195 s on 60 vCPUs (AMD EPYC).", "r²SCAN+rVV10 single points on the whole and its two parts in our DFT code (98 atoms): 100 s on 60 vCPUs (Intel Xeon)."]}